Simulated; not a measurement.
{"formula": "SrHfO3", "space_group": "Pnma", "property": "relaxed structure and ground state", "method": {"name": "LDA", "program": "dft", "in_general": "The crystal is relaxed with density functional theory in a plane-wave PAW code, using LDA, the local density approximation, with spin. DFT starts from a learned potential's guess (PET-MAD or PET-OMat) where that lies near the starting structure, and from the starting structure too where the guess goes far. A few collinear magnetic orders are tried wherever a moment survives, and the relaxation keeps the starting symmetry unless such an order lowers it. All this is at 0 K, for perfectly ordered crystals, without zero-point energy, spin–orbit coupling, a Hubbard U or long-range dispersion forces.", "caveats": ["Its PAW files were made for PBE, and in tests two programs' LDA formation energies typically differed by 0.01 eV per atom, and by 0.02 in oxides."]}, "values": {"volume_Å3_per_atom": 13.1, "density_g_per_cm3": 7.96, "formation_energy_eV_per_atom": -3.711, "band_gap_eV": 4.13, "least_direct_gap_eV": 4.13, "magnetic_order": "none"}, "structure": {"cell": {"a": 5.728, "b": 8.048, "c": 5.682}, "sites": [["Sr", "4c", 0.0318, 0.25, 0.4928], ["Hf", "4a", 0, 0, 0], ["O", "4c", 0.4814, 0.25, 0.5756], ["O", "8d", 0.2147, 0.54, 0.7145]], "relaxed_in": "LDA", "starting_structure": "a calculated one from the Materials Project", "before_relaxation": {"space_group": "Pnma", "cell": {"a": 5.777, "b": 8.141, "c": 5.761}, "sites": [["Sr", "4c", 0.0244, 0.25, 0.4948], ["Hf", "4a", 0, 0, 0], ["O", "4c", 0.4866, 0.25, 0.5663], ["O", "8d", 0.2193, 0.5348, 0.7193]]}}, "notes_on_the_results": {"notes": ["Relaxed SrHfO₃: space group Pnma, 20 atoms in the primitive cell, 13.10 Å³ per atom, 7.96 g/cm³", "Neighbours: Sr has 10 O at 2.47 to 3.24 Å [2 more O at 3.39 Å]. Hf has 6 O at 2.06 Å [HfO₆ octahedron]. O1 has 2 Hf at 2.06 Å (155° apart) and 4 Sr (2 at 2.47 to 2.62 and 2 at 3.19 to 3.24 Å). O2 has 2 Hf at 2.06 Å (156° apart) and 3 Sr (1 at 2.50, 1 at 2.73 and 1 at 2.85 Å). The shortest Sr–Hf distance is 3.35 Å and Sr–Sr 3.98 Å.", "Formation energy: −3.711 eV per atom, from fcc Sr (space group Fm-3m), hcp Hf (space group P6_3/mmc) and O₂ molecules.", "Magnetism: no moments survive from a start with parallel spins.", "Band gap (LDA): 4.13 eV, direct, at Γ."]}, "run_times": {"this_calculation": ["LDA single point, 2 runs (20 atoms): 12 s (36 k-points, spin-polarised) and 20 s (150 k-points) on 4 vCPUs (AMD EPYC).", "LDA relaxation (20 atoms, 36 k-points, 6 steps): 13 s on 4 vCPUs (AMD EPYC).", "LDA single point with band energies (20 atoms, 36 k-points, bands at 72 k-points): 10 s on 16 vCPUs (Intel Xeon).", "LDA single point with band energies (20 atoms, 36 k-points, bands at 4 k-points): 7 s on 4 vCPUs (AMD EPYC).", "Together these used 6.1 vCPU-minutes."]}}